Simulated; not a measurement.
{"formula": "CaYSn2", "space_group": "Pmc2_1", "property": "relaxed structure and formation energy", "method": {"name": "r²SCAN", "program": "dft", "known_error": "On alloys and other crystals with few anions or none in our tests, it missed measured formation enthalpies by 0.05 eV per atom and volumes by 1.5% on average. Its competing phases and elements may have used any of our builds. Put on one zero, their energies agreed within 0.13 meV per atom in nine of ten, but about one magnetic run in fifty ended in another state."}, "notes": ["A learned potential took the relaxation's first steps, and DFT finished it. No distortion of lower symmetry was looked for, except any that an order of spins or orbitals brings, so the crystal may be unstable against one.", "The values with spin–orbit coupling rest on a further run, with no atom moved. All the others leave it out.", "The hull is built from a list of measured and predicted phases of these elements, in the same method. Most of those were relaxed by a learned potential and then loosely by DFT, which in a few left the potential's cell as it was.", "In our tests the cohesive energies of 22 transition metals missed by 0.4 eV per atom on average, and a compound carries its elements' errors in proportion.", "The states at the Fermi level are averaged over about 0.1 eV.", "A label such as Sn1 counts that element's sites, in the structure's order.", "Our list of phases has no other structure of this formula, so none was compared.", "r²SCAN puts grey tin, the reference for Sn, about 0.1 eV per atom too far below white tin, the metal (against the real difference in Mehl et al., arXiv:2010.07168). So a metal's formation energy can be about 0.1 eV too high for each Sn atom, as our fit to measured intermetallics also finds, with a wide scatter. That changes its energy above the hull only where elemental Sn is a competing phase."], "values": {"formation_energy_eV_per_atom": -0.743, "energy_above_hull_meV_per_atom": 59, "cohesive_energy_eV_per_atom": 3.92, "band_gap_eV": 0.0, "states_at_fermi_level_per_eV_per_atom": 0.64, "unenhanced_sommerfeld_coefficient_mJ_per_K2_per_mol_of_atoms": 1.51, "density_g_per_cm3": 5.31, "volume_Å3_per_atom": 28.63, "magnetic_order": "none", "formation_energy_with_spin_orbit_eV_per_atom": -0.744, "band_gap_with_spin_orbit_eV": 0.0, "states_at_fermi_level_with_spin_orbit_per_eV_per_atom": 0.64, "dimensions_of_bonding": 3, "is_polar": true, "nearest_neighbours_Å": {"Sn–Sn": 2.93, "Ca–Sn": 3.11, "Y–Sn": 3.2}, "neighbours": {"Ca": "7 Sn at 3.11 to 3.63 Å and 6 Y (2 at 3.90, 2 at 3.99 and 2 at 4.09 Å)", "Y": "7 Sn at 3.20 to 3.51 Å and 6 Ca (2 at 3.90, 2 at 3.99 and 2 at 4.09 Å)", "Sn1": "2 Sn at 2.93 Å, 3 Ca (1 at 3.11, 1 at 3.51 and 1 at 3.63 Å) and 4 Y (2 at 3.20 and 2 at 3.21 Å)", "Sn2": "2 Sn at 2.93 Å, 4 Ca (2 at 3.20 and 2 at 3.23 Å) and 3 Y (1 at 3.21, 1 at 3.43 and 1 at 3.51 Å)"}, "lowest_mixture_of_other_formulas": [{"formula": "CaSn", "space_group": "Cmcm", "share_of_atoms": 0.5, "formation_energy_eV_per_atom": -0.75, "structure_is_from": "the Materials Project"}, {"formula": "YSn", "space_group": "Cmcm", "share_of_atoms": 0.5, "formation_energy_eV_per_atom": -0.853, "structure_is_by_analogy": true}], "energy_above_that_mixture_meV_per_atom": 59}, "structure": {"cell": {"a": 4.272, "b": 6.194, "c": 8.657}, "sites": [["Ca", "2a", 0, 0.1227, 0], ["Y", "2b", 0.5, 0.3681, 0.3625], ["Sn", "2a", 0, 0.4118, 0.6356], ["Sn", "2b", 0.5, 0.1123, 0.7245]], "relaxed_in": "r²SCAN", "before_relaxation": {"source": "a calculated one from the Alexandria database", "space_group": "Pmc2_1", "cell": {"a": 4.281, "b": 6.21, "c": 8.671}, "sites": [["Ca", "2a", 0, 0.1228, 0], ["Y", "2b", 0.5, 0.3675, 0.3646], ["Sn", "2a", 0, 0.4139, 0.6382], ["Sn", "2b", 0.5, 0.109, 0.7242]]}}, "notes_on_the_results": {"notes": ["The formation energy is relative to fcc Ca, hcp Y (ferromagnetic in r²SCAN, unlike the real metal; the moments lower that metal by about 40 meV per Y atom) and grey Sn.", "No lower state came from starting with parallel or opposed spins."]}, "run_times": {"relaxation_and_ground_state": ["The learned potential PET-MAD, first guess at the structure, which DFT may not use (8 atoms): 12 s on 4 vCPUs (AMD EPYC).", "r²SCAN single point, 7 runs (8 atoms): from 10 s (140 k-points, light settings) to 77 s (54 k-points, spin-polarised) on 4 vCPUs (Intel Xeon), summing to 3.8 min.", "r²SCAN single point, 4 runs (16 atoms, 72 k-points, spin-polarised, light settings): 10 to 33 s each on 16 vCPUs, summing to 70 s.", "r²SCAN relaxation (8 atoms, 180 k-points, 6 steps): 20 s on 16 vCPUs (Intel Xeon).", "r²SCAN single point with band energies (8 atoms, 210 k-points, bands at 205 k-points): 8 s on 16 vCPUs (AMD EPYC).", "r²SCAN single point with density of states (8 atoms, 108 k-points, 864-point k-mesh for the density of states): 10 s on 16 vCPUs (AMD EPYC).", "r²SCAN+SOC single point with density of states (8 atoms, 108 k-points, 864-point k-mesh for the density of states): 29 s on 16 vCPUs (AMD EPYC).", "Together these used 52 vCPU-minutes."]}}